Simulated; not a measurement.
{"formula": "CaPd3", "space_group": "I4/mmm", "property": "relaxed structure and formation energy", "method": {"name": "r²SCAN", "program": "dft", "known_error": "On alloys and other crystals with few anions or none in our tests, it missed measured formation enthalpies by 0.05 eV per atom and volumes by 1.5% on average. Its competing phases and elements may have used any of our builds. Put on one zero, their energies agreed within 0.13 meV per atom in nine of ten, but about one magnetic run in fifty ended in another state."}, "notes": ["A learned potential took the relaxation's first steps, and DFT finished it. No distortion of lower symmetry was looked for, except any that an order of spins or orbitals brings, so the crystal may be unstable against one.", "The hull is built from a list of measured and predicted phases of these elements, in the same method. Most of those were relaxed by a learned potential and then loosely by DFT, which in a few left the potential's cell as it was.", "In our tests the cohesive energies of 22 transition metals missed by 0.4 eV per atom on average, and a compound carries its elements' errors in proportion.", "The states at the Fermi level are averaged over about 0.1 eV.", "A label such as Pd1 counts that element's sites, in the structure's order.", "The formation energy is relative to fcc Ca and fcc Pd (ferromagnetic in r²SCAN, unlike the real metal; the moments lower that metal by about 10 meV per Pd atom)."], "values": {"formation_energy_eV_per_atom": -0.507, "energy_above_hull_meV_per_atom": 64, "cohesive_energy_eV_per_atom": 4.1, "band_gap_eV": 0.0, "states_at_fermi_level_per_eV_per_atom": 0.65, "unenhanced_sommerfeld_coefficient_mJ_per_K2_per_mol_of_atoms": 1.53, "density_g_per_cm3": 8.71, "volume_Å3_per_atom": 17.12, "magnetic_order": "none", "dimensions_of_bonding": 3, "is_polar": false, "nearest_neighbours_Å": {"Ca–Pd": 2.87, "Pd–Pd": 2.88}, "neighbours": {"Ca": "12 Pd (4 at 2.87, 4 at 2.90 and 4 at 2.91 Å) [cuboctahedron]", "Pd1": "4 Ca at 2.87 Å and 8 Pd at 2.90 Å [cuboctahedron]", "Pd2": "8 Pd (4 at 2.88 and 4 at 2.90 Å) and 4 Ca at 2.91 Å [cuboctahedron]", "Pd3": "8 Pd (4 at 2.88 and 4 at 2.90 Å) and 4 Ca at 2.90 Å [cuboctahedron]"}, "lowest_mixture_of_other_formulas": [{"formula": "Ca2Pd7", "space_group": "R-3m", "share_of_atoms": 0.75, "formation_energy_eV_per_atom": -0.507, "structure_is_by_analogy": true}, {"formula": "CaPd2", "space_group": "Fd-3m", "share_of_atoms": 0.25, "formation_energy_eV_per_atom": -0.716, "structure_is_from": "the Materials Project"}], "energy_above_that_mixture_meV_per_atom": 53}, "structure": {"cell": {"a": 4.098, "c": 16.314}, "sites": [["Ca", "4e", 0, 0, 0.1232], ["Pd", "4c", 0, 0.5, 0], ["Pd", "4d", 0, 0.5, 0.25], ["Pd", "4e", 0, 0, 0.3741]], "relaxed_in": "r²SCAN", "before_relaxation": {"source": "a guess, made by putting other elements into another crystal's structure, and relaxing or resizing it with learned potentials", "space_group": "I4/mmm", "cell": {"a": 4.094, "c": 16.321}, "sites": [["Ca", "4e", 0, 0, 0.1232], ["Pd", "4c", 0, 0.5, 0], ["Pd", "4d", 0, 0.5, 0.25], ["Pd", "4e", 0, 0, 0.3757]]}}, "notes_on_the_results": {"notes": ["The crystal lies 64 meV per atom above another structure of this formula, one built by analogy with a form of CaNi₃, in space group R-3m. That structure has a formation energy of −0.571 eV per atom and 18.3 Å³ per atom, and is listed with 12 atoms in its primitive cell. On its own mesh of k-points, that structure's gap is zero in r²SCAN.", "The relaxed crystal is itself among the listed phases, one built by analogy with a form of MgPd₃.", "No lower state came from starting with parallel spins."]}, "run_times": {"relaxation_and_ground_state": ["The learned potential PET-MAD, first guess at the structure, which DFT may not use (8 atoms): 14 s on 4 vCPUs (AMD EPYC).", "r²SCAN single point, 5 runs (8 atoms): from 8 s (243 k-points, light settings) to 19 s (675 k-points) on 4 vCPUs (Intel Xeon), summing to 72 s.", "r²SCAN relaxation (8 atoms, 400 k-points, 5 steps): 9 s on 16 vCPUs (Intel Xeon).", "r²SCAN single point with band energies (8 atoms, 400 k-points, bands at 157 k-points): 44 s on 4 vCPUs (Intel Xeon).", "Together these used 11 vCPU-minutes."]}}